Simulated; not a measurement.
{"formula": "Cu4O3", "space_group": "I4_1/amd", "property": "relaxed structure and ground state", "method": {"name": "MS2", "program": "VASP 6.6.1", "in_general": "The crystal is relaxed with density functional theory in VASP, a plane-wave PAW code, using MS2, a meta-GGA functional, with spin. DFT starts from a learned potential's guess (PET-MAD or PET-OMat) where that lies near the starting structure, and from the starting structure too where the guess goes far. A few collinear magnetic orders are tried wherever a moment survives, and the relaxation keeps the starting symmetry unless such an order lowers it. All this is at 0 K, for perfectly ordered crystals, without zero-point energy, spin–orbit coupling, a Hubbard U or long-range dispersion forces. VASP gives the energies, forces and stresses, and our own optimiser moves the atoms and the cell, with the stress corrected for the finite cutoff. In our tests, runs on one structure settled in states up to 0.17 eV per atom apart, and volumes were up to 8% too small."}, "structure": {"origin_choice": 2, "cell": {"a": 5.803, "c": 9.836}, "sites": [["Cu", "8c", 0, 0, 0], ["Cu", "8d", 0, 0, 0.5], ["O", "4a", 0, 0.75, 0.125], ["O", "8e", 0, 0.25, 0.1363]], "relaxed_in": "MS2", "starting_structure": "a measured one from the Crystallography Open Database", "before_relaxation": {"space_group": "I4_1/amd", "origin_choice": 2, "cell": {"a": 5.837, "c": 9.932}, "sites": [["Cu", "8c", 0, 0, 0], ["Cu", "8d", 0, 0, 0.5], ["O", "4a", 0, 0.75, 0.125], ["O", "8e", 0, 0.25, 0.1327]]}}, "values": {"volume_Å3_per_atom": 11.83, "density_g_per_cm3": 6.06, "formation_energy_eV_per_atom": -0.524, "band_gap_eV": 0.84, "least_direct_gap_eV": 0.84, "magnetic_order": "antiferromagnetic", "net_spin_moment_μB_per_formula_unit": 0.0, "largest_atomic_spin_moment_μB": 0.63}, "measured": ["Measured at an unlisted temperature: a = 5.837 Å and c = 9.932 Å (O’Keeffe and Bovin, American Mineralogist 63, 180, 1978; COD 9000603). The relaxed volume is 2.1% smaller. In the measured cell, the relaxed fractional coordinates put every atom within 0.04 Å of its measured place."], "notes_on_the_results": {"notes": ["Relaxed Cu₄O₃: space group I4_1/amd, 14 atoms in the primitive cell, 11.83 Å³ per atom, 6.06 g/cm³", "Neighbours: Cu1 has 4 O (2 at 1.90 and 2 at 1.98 Å) and 4 Cu at 2.90 Å [CuO₄ square, angles 83 to 97°]. Cu2 has 2 O at 1.83 Å (180° apart) and 4 Cu at 2.90 Å. O1 has 4 Cu at 1.90 Å. O2 has 4 Cu (2 at 1.83 and 2 at 1.98 Å).", "Formation energy: −0.524 eV per atom, from fcc Cu (space group Fm-3m) and O₂ molecules.", "Magnetism: antiferromagnetic, with no net moment. Spins are opposed in half of the Cu1–Cu1 pairs at 2.90 Å and in 3/4 at 3.20 Å. The moments within atomic spheres, whose radii are about 0.4 of each atom's shortest bond and so grow with it, are Cu1 ±0.63; O2 ±0.13 and 0.00 μB.", "This is the lowest state found from nine collinear starts. On the structure relaxed from parallel spins, rougher runs with fewer k-points give the states these energies in meV per magnetic atom, by the share of Cu1–Cu1 pairs that are opposed: this order (half at 2.90 Å, 3/4 at 3.20 Å and half at 5.71 Å), −26; all at 2.90 Å, half at 3.20 Å and all at 5.71 Å, −19.9; half at 2.90 Å, 1/4 at 3.20 Å and half at 5.71 Å, −19.5; all at 2.90 Å, half at 3.20 Å and none at 5.71 Å, −17.9; parallel, 0. With each relaxed and with the full k-points, this state lies 28 meV per magnetic atom below parallel spins. The list leaves out further states, from −14.2 up. The atoms that count as magnetic here are half of the Cu.", "This order strains the crystal by up to 0.3% and shifts atoms by up to 0.02 Å, which is averaged out in the structure above.", "Band gap (MS2): 0.84 eV, direct. That is in the zone of the magnetic cell, which is twice as large as the crystal's primitive cell and folds its bands."]}, "run_times": {"this_calculation": ["VASP, MS2 single point, 5 runs (14 atoms, light settings): from 2.1 min (75 k-points) to 6.8 min (4×4×4 k-mesh, spin-polarised) on 4 vCPUs, summing to 27 min.", "VASP, MS2 single point, 9 runs (spin-polarised): from 2.4 min (14 atoms, 75 k-points, light settings) to 20 min (28 atoms, 32 k-points, light settings) on 16 vCPUs (AMD EPYC), summing to 78 min.", "The learned potential PET-OMat, finite-difference Hessian to precondition DFT's relaxation, 2 runs: 8 s (14 atoms) and 13 s (28 atoms) on 4 vCPUs (AMD EPYC).", "VASP, MS2 relaxation, 2 runs (spin-polarised, 4 steps): 17 min (14 atoms, 75 k-points) and 35 min (28 atoms, 32 k-points) on 16 vCPUs (AMD EPYC).", "VASP, MS2 single point with band energies (28 atoms, 60 k-points, bands at 106 k-points, spin-polarised): 58 min on 16 vCPUs (AMD EPYC).", "Together these used 52 vCPU-hours."]}}